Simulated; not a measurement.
{"formula": "SbP4O12", "space_group": "P-1", "property": "Mössbauer parameters", "of": {"nucleus": "121Sb"}, "method": {"name": "r²SCAN", "program": "dft", "known_error": "In our tests its isomer shifts missed 16 measured ones by 0.5 mm/s on average, and its quadrupole couplings missed 83 measured ones of various elements, three of them Sb's, by 10% in the median."}, "notes": ["The parameters are for atoms at rest. Velocities are for the γ ray of 37.13 keV. The coupling is eQVzz, for the ground level's tabulated quadrupole moment Q of −543 mb (Stone, IAEA, INDC(NDS)-0833, 2021). A site's number counts its element's sites in the structure's order.", "The isomer shift is against InSb, from the density at the nucleus by a straight line that is fitted to the measured shifts of 16 sites. In our tests that line put InSb itself at +0.47 mm/s, and not at zero. How well it ranks similar crystals hasn't been tested.", "Spin–orbit coupling is left out, which can move the gradients at and beside Sb. In our tests it moved some heavy elements' by next to nothing, and Bi's in Bi₂Se₃ by over half.", "The remaining notes are on the crystal's structure and ground state.", "The gap in r²SCAN is typically 20 to 30% too narrow, by our tests."], "caution": "The crystal's structure or ground state is in some doubt; see the notes after the results.", "structure": {"cell": {"a": 7.101, "b": 7.734, "c": 9.941, "alpha": 94.49, "beta": 108.07, "gamma": 112.7}, "sites": [["Sb", "1a", 0, 0, 0], ["Sb", "1g", 0, 0.5, 0.5], ["P", "2i", -0.0284, 0.3405, 0.8041], ["P", "2i", 0.28, 0.7133, 0.0077], ["P", "2i", 0.2883, 0.2581, 0.5401], ["P", "2i", 0.4825, 0.3264, 0.3158], ["O", "2i", -0.027, 0.1494, 0.8088], ["O", "2i", 0.0914, 0.6283, 0.3522], ["O", "2i", 0.1222, 0.7916, 0.9309], ["O", "2i", 0.1087, 0.3162, 0.4515], ["O", "2i", 0.2013, 0.6327, 0.1401], ["O", "2i", 0.2368, 0.1054, 0.6159], ["O", "2i", 0.2027, 0.5055, 0.9012], ["O", "2i", 0.2889, 0.6696, 0.6503], ["O", "2i", 0.3296, 0.2346, 0.1657], ["O", "2i", 0.3939, 0.2193, 0.4276], ["O", "2i", 0.4862, 0.4607, 0.6431], ["O", "2i", 0.5173, 0.8151, 0.061]], "relaxed_in": "r²SCAN", "starting_structure": "a calculated one from the Materials Project"}, "values": {"sites": {"Sb1": {"isomer_shift_mm_per_s": -13.2, "quadrupole_coupling_mm_per_s": 5.82, "Vzz_1e21_V_per_m2": -13.3, "asymmetry": 0.69, "Vzz_axis": "at 31° to its shortest bond (to O)"}, "Sb2": {"isomer_shift_mm_per_s": 9.68, "quadrupole_coupling_mm_per_s": 3.42, "Vzz_1e21_V_per_m2": -7.81, "asymmetry": 0.25, "Vzz_axis": "at 38° to its shortest bond (to O)"}}, "mean_isomer_shift_mm_per_s": -1.76}, "ground_state": {"method": "r²SCAN", "program": "dft", "energy_above_hull_meV_per_atom": 48, "magnetic_order": "none"}, "notes_on_the_results": {"notes": ["By Löwdin's projections, Sb1's valence shell holds 1.93 s and 1.34 p electrons, of which the p orbital along the axis of Vzz holds 0.50 electrons, and the two across it 0.42 each on average; Sb2's valence shell holds 0.92 s and 1.65 p electrons, of which the p orbital along the axis of Vzz holds 0.57 electrons, and the two across it 0.54 each on average. These counts move charge from anions to cations, so they compare only between sites with like neighbours, and to about 0.03 electron. In our tests an imbalance of under 0.2 electron followed the gradient poorly. In a few test crystals an s electron was worth about −19 mm/s of shift, and a p electron +1.", "The remaining notes are on the crystal's structure and ground state.", "The crystal's relaxation moved far from the starting structure.", "Another structure of this formula, one from the Materials Project in space group C2/c, lies 6 meV per atom below the crystal."]}, "run_times": {"this_property": ["r²SCAN single point with electric field gradients (34 atoms, 90 k-points): 17 s on 16 vCPUs (AMD EPYC).", "r²SCAN single point (34 atoms, 90 k-points): 27 s on 16 vCPUs (AMD EPYC).", "Together these used 12 vCPU-minutes."]}}